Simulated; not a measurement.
{"formula": "Rb2Re3S6", "space_group": "C2/c", "property": "effective masses", "method": {"name": "r²SCAN without spin–orbit coupling or phonons, as the bare bands' conductivity masses, averaged over each edge's carriers at 300 K", "program": "The DFT code and BoltzTraP2 26.3.1", "known_error": "In our tests against HSE06 with spin–orbit coupling, r²SCAN's mean masses were 8% off for the electrons of 12 semiconductors and 13% off for the holes of nine, which were mostly too light."}, "notes": ["A carrier's mass is the harmonic mean over directions.", "The distance to the next band is the least at one k-point, among the states within 0.1 eV of the edge.", "Spin–orbit coupling on its heavy atoms can change the masses markedly.", "Coordinates of k are in the reciprocal axes of the conventional cell.", "The remaining notes are on the crystal's structure and ground state.", "The gap in r²SCAN is typically 20 to 30% too narrow, by our tests."], "structure": {"cell": {"a": 17.035, "b": 9.877, "c": 12.045, "beta": 91.45}, "sites": [["Rb", "4e", 0, 0.1264, 0.25], ["Rb", "4e", 0, 0.7183, 0.25], ["Rb", "8f", 0.1132, 0.2441, 0.0181], ["Re", "8f", 0.1578, 0.3453, 0.4786], ["Re", "8f", 0.2099, 0.1108, 0.4122], ["Re", "8f", 0.2096, 0.1693, 0.6253], ["S", "8f", 0.0318, 0.4664, 0.4296], ["S", "8f", 0.0892, 0.1339, 0.5159], ["S", "8f", 0.1516, 0.0711, 0.7943], ["S", "8f", 0.1663, 0.2868, 0.2854], ["S", "8f", 0.1657, 0.3946, 0.6734], ["S", "8f", 0.2394, 0.4608, 0.9436]], "relaxed_in": "r²SCAN", "starting_structure": "a calculated one from the Materials Project"}, "values": {"electron_mass_mₑ": 2.1, "electron_masses_by_direction_mₑ": {"along a": 1.4, "normal to the ab plane": 1.9, "along b": 4.9}, "electron_density_of_states_mass_mₑ": 2.0, "effective_density_of_conduction_states_at_300_K_per_cm3": 7.3e+19, "conduction_bottom_at": "zone-boundary point k = (1, 0, 0)", "distance_to_the_next_conduction_band_eV": 0.03, "hole_mass_mₑ": 1.4, "hole_masses_by_direction_mₑ": {"along b": 0.9, "along c": 1.4, "normal to the bc plane": 4.1}, "hole_density_of_states_mass_mₑ": 1.5, "effective_density_of_valence_states_at_300_K_per_cm3": 4.4e+19, "valence_top_at": "zone-boundary point k = (1, 0, 0)", "distance_to_the_next_valence_band_eV": 0.06}, "ground_state": {"method": "r²SCAN", "program": "dft", "energy_above_hull_meV_per_atom": 0, "magnetic_order": "none"}, "run_times": {"this_property": ["r²SCAN single point with band energies, 5 runs (44 atoms, 16 k-points): from 21 s (bands at 21 k-points) to 4.0 min (bands at 320 k-points) on 16 vCPUs (AMD EPYC), summing to 11 min.", "BoltzTraP2, band interpolation and Boltzmann transport (44 atoms, 13 bands, 389 irreducible k-points): 4 s on 4 vCPUs (AMD EPYC).", "Together these used 3.0 vCPU-hours."]}}